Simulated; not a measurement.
{"material": "amorphous C₇₈H₂₂ at 2.332 g/cm³", "nominal_atomic_percent": {"C": 78.0, "H": 22.0}, "how_its_cells_were_made": "Learned potentials (NEPs) cooled 6 melts of about 118 atoms (starting temperature 4000 K) at 35 to 560 K/ps, at the stated density. Of several coolings of each, the amorphous one of lowest energy was annealed by the learned potential PET-MAD. The amorphous ones were 6 from NEP89. VASP, in r²SCAN+rVV10 without spin, then relaxed each glass's atoms at 0 K. Springs hindered gas molecules from forming while it was hot. The density is an input. So fast a quench leaves far more dangling bonds than a real film has, and the composition may really crystallise or unmix.", "cell": "Number 2 of 6. One cell's values scatter about the glass's.", "atoms_in_the_cell": {"C": 92, "H": 26}, "structure": {"method": "A learned potential's quench, last relaxed in r²SCAN+rVV10 by our DFT code.", "cubic_cell_side_angstrom": 9.304, "positions_angstrom": {"C": [[2.31, 3.86, 1.92], [2.74, 8.76, 2.78], [1.97, 6.28, 5.57], [5.55, 7.01, 2.52], [0.33, 8.2, 3.12], [8.55, 4.62, 2.1], [6.06, 9.27, 0.21], [6.56, 6.03, 3.03], [3.84, 0.59, 4.88], [0.51, 6.33, 6.03], [0.49, 3.91, 5.18], [1.99, 2.41, 1.99], [6.66, 6.71, 7.06], [3.55, 2.26, 6.8], [9.24, 2.59, 5.57], [2.64, 4.94, 5.53], [8.3, 0.99, 7.15], [2.05, 8.28, 7.18], [6.59, 4.96, 0.73], [8.72, 3.9, 0.73], [8.85, 6.87, 3.13], [0.24, 1.38, 4.79], [4.09, 3.52, 7.03], [1.93, 3.86, 4.99], [4.0, 7.16, 6.94], [2.33, 6.97, 9.24], [6.14, 4.66, 3.36], [7.56, 6.59, 4.01], [2.25, 7.48, 4.72], [0.94, 8.31, 4.54], [0.68, 4.27, 9.25], [6.81, 4.21, 4.66], [6.63, 7.52, 8.22], [2.61, 1.95, 3.23], [7.6, 4.47, 9.19], [3.85, 4.31, 1.95], [4.34, 1.44, 1.3], [5.58, 8.47, 8.41], [3.33, 1.88, 5.44], [7.49, 0.28, 6.21], [4.83, 3.85, 8.19], [1.52, 8.68, 2.1], [4.81, 6.59, 1.28], [3.18, 9.18, 7.72], [1.82, 4.65, 0.77], [2.75, 7.41, 6.16], [1.56, 3.3, 8.46], [7.06, 4.95, 2.14], [0.57, 0.07, 9.05], [4.32, 8.37, 7.72], [1.76, 1.63, 0.89], [2.58, 5.8, 0.66], [3.75, 4.77, 6.37], [1.62, 7.14, 8.11], [7.9, 8.38, 5.57], [5.53, 5.71, 0.28], [0.1, 0.25, 7.81], [0.92, 0.3, 5.29], [5.67, 0.92, 1.09], [6.76, 1.21, 2.02], [7.03, 7.82, 4.64], [3.71, 5.67, 1.46], [7.65, 7.66, 9.18], [7.69, 5.3, 5.29], [4.71, 7.32, 3.78], [9.14, 5.11, 5.4], [4.93, 5.22, 8.35], [6.23, 0.83, 5.87], [0.14, 5.17, 8.18], [2.6, 2.62, 4.58], [8.97, 1.27, 3.52], [8.77, 0.09, 2.81], [4.26, 5.84, 7.22], [0.83, 8.93, 6.65], [4.94, 2.67, 3.39], [7.35, 8.74, 0.67], [3.17, 7.54, 3.54], [8.69, 2.33, 6.81], [1.23, 0.26, 0.91], [0.75, 6.19, 7.51], [5.67, 8.25, 4.52], [9.22, 5.95, 2.24], [0.03, 7.84, 5.73], [3.36, 0.65, 3.42], [4.89, 3.94, 2.99], [8.07, 4.94, 7.94], [3.2, 1.37, 7.98], [2.07, 2.12, 8.85], [7.37, 5.61, 6.79], [5.3, 0.17, 5.08], [4.08, 1.72, 2.73], [7.79, 0.16, 1.79]], "H": [[3.29, 9.14, 5.43], [5.64, 2.36, 4.14], [7.39, 3.3, 4.51], [1.87, 3.74, 7.53], [8.85, 3.99, 2.93], [6.02, 3.95, 5.36], [4.19, 3.81, 1.03], [6.05, 7.08, 6.28], [4.68, 6.39, 4.36], [6.08, 7.92, 2.26], [8.75, 3.08, 7.58], [5.33, 3.13, 8.81], [6.44, 1.13, 3.06], [4.09, 1.47, 8.58], [1.87, 4.31, 2.83], [2.91, 6.66, 2.93], [5.97, 1.77, 6.35], [0.69, 6.27, 1.56], [7.09, 2.25, 1.9], [2.92, 7.82, 0.22], [8.53, 7.05, 9.24], [8.47, 2.16, 3.17], [8.63, 2.81, 0.85], [3.65, 0.68, 0.95], [4.16, 2.33, 0.71], [4.46, 7.5, 0.81]]}}, "density": {"method": "It's an input.", "g_per_cm3": 2.33}, "pressure": {"method": "The static pressure at that density, in r²SCAN+rVV10 by our DFT code.", "known_error": "It was within 1.5 GPa of VASP's in 19 films. It depends on the quench, and isn't a prediction of a deposited film's stress.", "gpa": 6.2}, "thermal_conductivity": {"method": "Calculated by the harmonic theory of Allen and Feldman, in r²SCAN+rVV10 without spin, by our plane-wave PAW DFT code. That relaxed the cell's atoms again at its volume, to 0.003 eV/Å, and found its force constants by perturbation theory, at 500 eV and the k-point (¼, ¼, ¼). They were interpolated to 4×4×4 wavevectors. The long-ranged forces of the Born charges are left out in this cell, where the filled and empty levels at that k-point, which may be a defect's, lie within 0.5 eV, and the levels there are smeared by 0.05 eV. A mode's diffusivity sums its couplings to the others by the heat flux, and we gave that sum's delta function a Gaussian's standard deviation of 2.7 meV, which is four spacings of the lower half of the modes. The modes have Bose–Einstein statistics, and the structure is frozen at every temperature. Anharmonicity, the long free paths of sound waves, any electrons' heat and a film's interfaces are left out.", "known_error": "It failed its check, and can read far too low. For 17 films of silicon nitride, silicon and carbon at room temperature, it gave a median 0.7 of the measured value, and 0.4 to 1.0 for eight in ten. It told them apart no better than one constant does. Hydrogenated silicon came out at a third of the measured value, and a bulk diamond-like carbon at under a tenth. Three carbon films read 0.8 to 1.5 at room temperature, and 0.4 to 0.9 at 100 K.", "cautions": ["Some of these results are doubtful; see the notes after them."], "at_300_k_w_per_m_k": 1.46, "along_x_y_and_z_at_300_k_w_per_m_k": [1.51, 1.37, 1.51], "by_temperature_w_per_m_k": {"100 K": 0.408, "150 K": 0.714, "200 K": 1.0, "250 K": 1.25, "300 K": 1.46, "400 K": 1.78, "500 K": 1.99, "600 K": 2.13}, "notes_on_the_results": {"cautions": ["In this cell, halving or doubling the Gaussian changes the value at 100 K by 25%."]}}, "run_times": ["r²SCAN+rVV10 relaxation, perturbation theory and Allen–Feldman sums in our DFT code (118 atoms): 399 s on 16 vCPUs (AMD EPYC)."]}